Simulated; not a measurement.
{"formula": "Ba2PtGaN", "space_group": "P2_1/m", "property": "Bader charges", "method": {"name": "r²SCAN+rVV10, with Bader's analysis of the density", "program": "our DFT code", "known_error": "In our tests on over 100 crystals, our DFT code's and VASP's mean charges of an element differed by 0.01 e in the median, and by about 0.3 e at most, in perchlorates, where our DFT code's match a calculation with all the electrons."}, "notes": ["Sites are numbered by element in the order of the structure's list, and are given only where an element's atoms differ by 0.05 e or more.", "A Bader charge is not an oxidation state: in a salt it's usually smaller, and in an alloy it also counts how the atoms share the space.", "Our own script averages the atoms' charges, and gives any maximum of the density on a bond between two like atoms of a non-metal or metalloid to those atoms.", "Electrons between the atoms, as in an electride, count as an atom's unless the density has a maximum there.", "The values leave out spin–orbit coupling."], "caution": "The crystal's structure or ground state is in some doubt; see the notes after the results.", "structure": {"cell": {"a": 6.402, "b": 4.613, "c": 8.341, "beta": 107.7}, "sites": [["Ba", "2e", 0.1006, 0.25, 0.3533], ["Ba", "2e", 0.2475, 0.25, 0.9791], ["Pt", "2e", 0.6135, 0.25, 0.3652], ["Ga", "2e", 0.5387, 0.25, 0.6808], ["N", "2e", 0.8261, 0.25, 0.8428]], "relaxed_in": "r²SCAN+rVV10", "starting_structure": "a calculated one from the Alexandria database"}, "values": {"mean_charges_e": {"Ba": 1.27, "Pt": -1.45, "Ga": 0.6, "N": -1.69}, "charges_of_unlike_sites_e": {"Ba1": 1.24, "Ba2": 1.29}, "mean_basin_volumes_Å3": {"Ba": 26.3, "Pt": 31.3, "Ga": 15.1, "N": 18.3}}, "ground_state": {"method": "r²SCAN+rVV10", "program": "our DFT code", "energy_above_hull_meV_per_atom": 22, "magnetic_order": "none"}, "notes_on_the_results": {"notes": ["The remaining notes are on the crystal's structure and ground state.", "The crystal's relaxation moved far from the starting structure."]}, "run_times": {"this_property": ["Our DFT code, r²SCAN+rVV10 single point with Bader charges (10 atoms, 378 k-points): 20 s on 16 vCPUs (AMD EPYC)."]}}